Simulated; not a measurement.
{"formula": "LiAg4F7", "space_group": "P1", "property": "Bader charges", "method": {"name": "r²SCAN, with Bader's analysis of the density", "program": "our DFT code", "known_error": "In our tests on over 100 crystals, our DFT code's and VASP's mean charges of an element differed by 0.01 e in the median, and by about 0.3 e at most, in perchlorates, where our DFT code's match a calculation with all the electrons."}, "notes": ["Sites are numbered by element in the order of the structure's list, and are given only where an element's atoms differ by 0.05 e or more.", "A Bader charge is not an oxidation state: in a salt it's usually smaller, and in an alloy it also counts how the atoms share the space.", "Our own script averages the atoms' charges, and gives any maximum of the density on a bond between two like atoms of a non-metal or metalloid to those atoms.", "The remaining notes are on the crystal's structure and ground state.", "A non-collinear magnetic order, of which none was calculated, may be lower.", "r²SCAN can choose the wrong magnetic order, or give one to a crystal that really has none."], "caution": "The crystal's structure or ground state is in some doubt; see the notes after the results.", "structure": {"cell": {"a": 3.233, "b": 5.592, "c": 9.355, "alpha": 107.89, "beta": 93.15, "gamma": 99.45}, "sites": [["Li", "1a", 0, 0, 0], ["Ag", "1a", 0.0183, 0.1988, 0.4102], ["Ag", "1a", 0.1855, 0.4624, 0.8521], ["Ag", "1a", 0.3979, 0.8274, 0.6254], ["Ag", "1a", 0.6854, 0.5787, 0.2076], ["F", "1a", 0.0686, 0.2457, 0.1953], ["F", "1a", 0.4157, 0.7814, 0.0454], ["F", "1a", -0.0071, 0.1836, 0.6367], ["F", "1a", 0.3171, 0.8827, 0.3694], ["F", "1a", 0.4865, 0.2047, 0.9248], ["F", "1a", 0.7349, 0.5214, 0.4695], ["F", "1a", 0.8744, 0.7314, 0.794]], "relaxed_in": "r²SCAN", "starting_structure": "a calculated one from the Alexandria database"}, "values": {"mean_charges_e": {"Li": 0.92, "Ag": 1.01, "F": -0.71}, "charges_of_unlike_sites_e": {"Ag1": 1.17, "Ag2": 1.15, "Ag3": 0.88, "Ag4": 0.84, "F1": -0.72, "F2": -0.73, "F3": -0.67, "F4": -0.69, "F5": -0.75, "F6": -0.69, "F7": -0.72}, "mean_basin_volumes_Å3": {"Li": 3.2, "Ag": 16.2, "F": 12.8}}, "ground_state": {"method": "r²SCAN", "program": "our DFT code", "energy_above_hull_meV_per_atom": 19, "magnetic_order": "antiferromagnetic"}, "notes_on_the_results": {"notes": ["The remaining notes are on the crystal's structure and ground state.", "The crystal's relaxation moved far from the starting structure.", "Without a U, the gap in r²SCAN of a compound with moments on an open d shell can be several times too narrow."]}, "run_times": {"this_property": ["Our DFT code, r²SCAN single point with Bader charges (24 atoms, 140 k-points, spin-polarised): 1.9 min on 16 vCPUs (Intel Xeon)."]}}